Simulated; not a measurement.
{"formula": "Ag2AsPSe4", "space_group": "P1", "property": "surface energy and band edges", "of": {"face": "(0 1 1)", "terminations": ["half a plane of Ag, with Se at 0.89 Å beneath it as cut", "half a plane of Ag, with Se at 0.53 Å beneath it as cut"]}, "method": {"name": "r²SCAN+rVV10 on a slab", "program": "dft"}, "notes": ["The cut leaves half of one plane on each side, and a face that ends in a whole plane can have very different values.", "The slab's two sides differ, so its energy and stress are their means, and any pair of numbers is in the order of the terminations.", "The slab is bare and stoichiometric. A learned potential (PET-OMat) chose its cut.", "The remaining notes are on the crystal's structure and ground state.", "r²SCAN+rVV10 puts Cu's and Ag's filled d levels too high, so such a compound's gap is typically 0.6 to 1.1 eV too narrow, and can close."], "caution": "Some of these results are doubtful; see the notes after them.", "structure": {"cell": {"a": 5.795, "b": 5.79, "c": 6.183, "alpha": 90.95, "beta": 91.35, "gamma": 99.41}, "sites": [["Ag", "1a", 0, 0, 0], ["Ag", "1a", -0.0169, 1.0108, 0.4965], ["As", "1a", 0.3582, 0.618, 0.8109], ["P", "1a", 0.5884, 0.3524, 0.3123], ["Se", "1a", 0.2408, 0.4038, 0.1378], ["Se", "1a", 0.3958, 0.2453, 0.6279], ["Se", "1a", 0.6195, 0.9776, 0.2375], ["Se", "1a", 0.9596, 0.6384, 0.7433]], "relaxed_in": "r²SCAN+rVV10", "starting_structure": "a calculated one from the Alexandria database", "slab": {"atoms": 80, "thickness_A": 20.8, "surface_cell": {"a": 8.54, "b": 11.59, "gamma": 84.6}}}, "values": {"mean_surface_energy_J_per_m2": null, "ionisation_energy_eV": null, "electron_affinity_eV": null}, "ground_state": {"method": "r²SCAN+rVV10", "program": "dft", "energy_above_hull_meV_per_atom": 87, "magnetic_order": "none"}, "notes_on_the_results": {"notes": ["As cut, the slab has an electric field inside, from a polar cut or from charge that passes between its sides, and it wasn't relaxed. Another termination of this face needn't have one. Such a field tilts a slab's levels, and makes its energy depend on its thickness. So its figures are unreliable, and none is given as a value.", "The cut breaks 3.0 Ag–Se (2.58 to 2.66 Å) and 2.0 As–Se (2.46 Å) bonds per nm², besides 2.0 Ag–Ag (3.07 to 3.11 Å) and 1.0 Ag–Se (3.44 Å) contacts, for the two new faces together."], "on_the_method": {"known_error": "None applies, since it gives no value."}}, "run_times": {"this_property": ["The learned potential PET-OMat, first guess at the structure, which DFT may not use (8 atoms): 12 s on 4 vCPUs (AMD EPYC).", "The learned potential PET-OMat, screening and relaxations of candidate slabs, 6 runs (at most 128 atoms): from 43 s (1 face) to 6.2 min (13 faces) on 16 vCPUs, summing to 12 min.", "r²SCAN+rVV10 single point, 43 runs: from 10 s (16 atoms, 36 k-points) to 10 min (80 atoms, 35 k-points, cell with vacuum) on 16 vCPUs, summing to 95 min.", "r²SCAN+rVV10 single point, 8 runs: from 17 s (8 atoms, 4×4×4 k-mesh) to 41 s (24 atoms, 4 k-points, cell with vacuum) on 4 vCPUs (Intel Xeon), summing to 3.9 min.", "r²SCAN+rVV10 relaxation in a fixed cell, 7 runs (cell with vacuum): from 40 s (24 atoms, 6 k-points, 7 steps) to 2.6 min (40 atoms, 9 k-points, 9 steps) on 16 vCPUs (Intel Xeon), summing to 11 min.", "r²SCAN+rVV10 single point with band energies, 3 runs (40 atoms, cell with vacuum): from 2.0 min to 2.7 min (both of those: 12 k-points, bands at 20 k-points) on 16 vCPUs (Intel Xeon), summing to 7.3 min.", "r²SCAN+rVV10 single point with band energies, 2 runs (8 atoms, 48 k-points, bands at 1 k-point): 19 s each on 4 vCPUs (Intel Xeon).", "HSE06 single point with band energies (8 atoms, 48 k-points, bands at 10 k-points): 40 s on 16 vCPUs (Intel Xeon).", "HSE06 single point, 3 runs (24 atoms, cell with vacuum): from 55 s (4 k-points) to 84 s (6 k-points) on 16 vCPUs (Intel Xeon), summing to 3.4 min.", "Together these used 35 vCPU-hours.", "These runs were for 11 cuts of its faces together."]}}